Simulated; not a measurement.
{"fragment": "HfF", "formula": "HfF", "face": "HfN(100)", "about": "Part of a network of reactions for the thermal atomic layer deposition of HfN on itself. The slab was cut from the crystal at rev-vdW-DF2's lattice (a = 4.529 Å), and is 6.9 Å thick, with its lowest 50% of atoms held and Hf and N outermost. In rev-vdW-DF2 it had the lowest surface energy of 6 endings with the film's own formula, of 6 low-index faces that aren't polar, each in its smallest cell. In rev-vdW-DF2's tests of this slab with Cl, CO and an adatom, a finer k-mesh than the energies' moved an energy of adsorption by up to 0.02 eV (1.1%), a wider cell (where the site was the same) by 0.01 eV (0.6%), and more held layers by 0.07 eV (3.0%), where the percentages are of those energies' mean size. Its low work function can bring the program's warning of density in the vacuum, but 7.5 Å more vacuum moved the energies of NH₃, NH₂ and Br by at most 0.001 eV (0.1% of their binding). Vibrations are taken on a rigid slab, so by the reduced mass the stretch of a bond to one of its N, other than H's, can be a quarter or more too low.", "method": "Plane-wave PAW DFT. rev-vdW-DF2 made the structures and vibrations, from starts that learned potentials proposed, and r²SCAN+rVV10, optB88-vdW and RPBE are single points on those structures. optB88-vdW is close kin to rev-vdW-DF2, so their agreement shows little, and RPBE has no dispersion, so it binds large fragments too weakly. A star marks what is adsorbed. Each fragment is alone in its cell on a clean face, where a film that grows is crowded and rough. Energies are electronic, with no zero-point energy unless they say so. The slab is Hf40N40, with its lowest 40 atoms held, in a cell of 1.03 nm² by 25 Å, with a dipole correction. Its k-mesh is 2×2 shifted for structures and 3×3 for energies, which are extrapolated from a Gaussian smearing of 0.2 eV. Each energy had a search for lower electronic states. rev-vdW-DF2's also tested for a magnet, and the other methods have spin only where it found one. Free molecules and solids were relaxed in rev-vdW-DF2 too, in cells and meshes of their own, and each method has one cutoff for them and the slab. Atoms count as bonded within 1.22 times the sum of their covalent radii plus 0.1 Å, and hollows of different stacking aren't told apart. Wavenumbers are with the slab held still, so by the reduced mass the stretch of a bond to one of its atoms is too low, by up to about half where that atom is much the lighter.", "search": "The learned potential PET-MAD relaxed 40 starts, which were made by docking it at random sites. It then tried 16 changes to the lowest. Another learned potential relaxed 48 more starts. DFT relaxed 2 of the proposed structures.", "known_errors": ["Against 9 binding energies of H, O and small molecules on Ru, Rh and Ir, derived from measurements, the mean absolute error was 0.33 eV (29% of the mean size) in rev-vdW-DF2, 0.49 (43%) in r²SCAN+rVV10, 0.33 (29%) in optB88-vdW and 0.29 (25%) in RPBE. In rev-vdW-DF2, all of them were too strong. RPBE's error is mostly that of NH₃ and two alkanes, which it binds too weakly or not at all. In rev-vdW-DF2, 7 differences between them of over 0.2 eV (0.61 on average) were 25% off, and 100% had the right sign. So rev-vdW-DF2 missed our pass mark (0.2 eV and 25%, with differences under 50% off and 85% right in sign). Trends between faces are barely tested. No measured case had a halogen, a precursor or a large ligand, or was on Mo or a compound.", "In all 26 whole reactions that were checked against tabulated enthalpies (of metal halides, carbonyls and RuO₄), all four methods put the way from the gaseous precursor to the film too far uphill, by a mean 1.6 to 1.9 eV a molecule (47% to 57% of the mean size). Their spread doesn't show this error, and how it's shared among the steps is unknown.", "A random 75 early fragments were searched again, about three times as hard and from another seed. In rev-vdW-DF2 that found a state over 0.1 eV lower (3% of a mean formation energy) in 6 of them, by at most 0.8 eV. The larger ones among them had had about 50 to 65 starts on PET-MAD, where later ones have 112."], "formation_energy_eV": {"reaction": "Hf(solid) + HF(g) → HfF* + 0.5 H2(g)", "rev-vdW-DF2": -0.71, "r²SCAN+rVV10": -0.97, "optB88-vdW": -0.93, "RPBE": -0.59, "range": "0.38 eV, 48% of their mean size (0.26 eV without RPBE)", "signs": "agree"}, "in_rev-vdW-DF2": {"bonded": "Hf to 4 Hf and 1 N", "bonds_to_the_slab_Å": {"Hf1–N(s)": [2.19], "Hf1–Hf(s)": [3.16, 3.16, 3.16, 3.16]}, "own_bonds_Å": {"Hf1–F2": 1.94}, "bader_charge_e": 0.09, "bader_charges_e": {"Hf1": 0.84, "F2": -0.75}, "work_function_eV": {"clean": 2.87, "with_it": 4.11}, "d_band_centre_of_the_bonded_atoms_when_clean_eV": 1.44, "moment_of_the_cell_μB": 1.34, "largest_move_of_a_slab_atom_Å": 0.1, "wavenumbers_cm-1": "38 39 88 88 130 581", "poses_and_their_eV_above_it_on_the_structures_mesh": [["Hf to 4 Hf and 1 N", 0.0], ["Hf to 4 Hf and 1 N; F to 1 Hf", 0.0]], "structure_Å": "Hf1 0.00 0.00 2.12; F2 0.00 0.00 4.05; Hf(s) -2.05 1.03 -0.05; Hf(s) -1.03 -2.05 -0.05; Hf(s) 1.03 2.05 -0.05; Hf(s) 2.05 -1.03 -0.05; N(s) 0.00 0.00 -0.08"}, "run_times": ["a search for a fragment's poses with the learned potential PET-MAD (82 atoms): 136 s on 16 vCPUs (Intel Xeon).", "relaxations with a learned potential, and not DFT (82 atoms): 7 s on one shared H100.", "rev-vdW-DF2 relaxation of a slab, 3 runs (80 to 82 atoms): 41 to 607 s each on 16 vCPUs (AMD EPYC, Intel Xeon).", "rev-vdW-DF2 single point on a slab, with a search for lower electronic states, 4 runs (80 to 82 atoms): 50 to 1,162 s each on 16 vCPUs (AMD EPYC, Intel Xeon).", "r²SCAN+rVV10 single point on a slab, with a search for lower electronic states, 2 runs (80 to 82 atoms): 185 to 1,551 s each on 16 vCPUs (AMD EPYC).", "optB88-vdW single point on a slab, with a search for lower electronic states, 2 runs (80 to 82 atoms): 68 to 423 s each on 16 vCPUs (AMD EPYC, Intel Xeon).", "RPBE single point on a slab, with a search for lower electronic states, 2 runs (80 to 82 atoms): 60 to 555 s each on 16 vCPUs (AMD EPYC, Intel Xeon).", "rev-vdW-DF2 force constants of an adsorbate by finite differences in the DFT code (82 atoms): 750 s on 16 vCPUs (Intel Xeon)."]}